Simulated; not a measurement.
{"formula": "MnFe2Al3", "space_group": "Pmmm", "property": "orbital make-up of the electronic states", "method": {"name": "r²SCAN, with Löwdin's projections of the states", "program": "our DFT code", "known_error": "In our tests on 61 crystals, our DFT code and VASP agreed within 0.05 eV on a centre and 1 point on a share nine times in ten, but another choice of orbitals often changes a share by 10 to 60% of itself, and typically moves a centre by 0.1 eV, or by 0.3 for an early metal's d and 0.7 for a metal's p."}, "notes": ["Our DFT code projects the states on free atoms' orbitals, made orthogonal by Löwdin's method, and our own script averages over energy, so counts and shares are approximate.", "A shell's centre is the mean energy of the middle 80% of its filled states, over all its element's atoms, and its marks are the means around their 10% and 90% points. Its count includes its share of the bonds, so a formally empty shell has one too.", "Energies are from the Fermi level, and states are counted down to −12 eV, or −17 for Al 3p. A shell may have gaps between its marks, so its centre is a mean and needn't be a level. Weight in a distant band can pull a mark far out, and the centre too.", "Densities of states are of both spins, and are converged to about 5%, except beside narrow peaks and in dips. Those at the Fermi level are averaged over about 0.1 eV, so beside a steep edge they take in its tail.", "The rest of the states lies in shells that aren't named, such as most elements' outer s, or in no orbital, as between the atoms. Most metals' empty p shells aren't projected on, so their neighbours' counts and shares take in part of that weight.", "The remaining notes are on the crystal's structure and ground state.", "r²SCAN puts the magnetic metals Cr, Fe and Co too low in energy beside many of their compounds, so one that has been made can seem unstable, most of all where that element is among its competing phases.", "r²SCAN can give a metal moments that are too large, or that the real one lacks, and can choose the wrong order."], "values": {"filled_shells": {"Mn 3d": {"electrons_per_atom": 5.8, "centre_eV": -2.42, "lower_mark_eV": -4.4, "upper_mark_eV": -0.8}, "Fe 3d": {"electrons_per_atom": 6.8, "centre_eV": -2.75, "lower_mark_eV": -4.6, "upper_mark_eV": -0.9}, "Al 3p": {"electrons_per_atom": 2.5, "centre_eV": -4.02, "lower_mark_eV": -8.0, "upper_mark_eV": -1.0}}, "states_at_the_fermi_level_per_eV_per_atom": 0.39, "mean_states_per_eV_per_atom_in_ranges_from_the_fermi_level": {"−1.5 to 0 eV": 0.6, "−0.3 to 0 eV": 0.45, "0 to 0.3 eV": 0.43, "0 to 1.5 eV": 0.63}, "shares_at_the_fermi_level_percent": {"Fe 3d": 50, "Al 3p": 21, "Mn 3d": 20, "the rest": 9}, "states_at_the_fermi_level_per_eV_per_atom_of_its_element": {"Mn 3d": 0.47, "Fe 3d": 0.58, "Al 3p": 0.16}}, "structure": {"cell": {"a": 2.679, "b": 3.67, "c": 8.021}, "sites": [["Mn", "1a", 0, 0, 0], ["Fe", "2q", 0, 0, 0.3359], ["Al", "1h", 0.5, 0.5, 0.5], ["Al", "2t", 0.5, 0.5, 0.1697]], "relaxed_in": "r²SCAN", "starting_structure": "a calculated one from the Alexandria database"}, "ground_state": {"method": "r²SCAN", "program": "our DFT code", "energy_above_hull_meV_per_atom": 2, "magnetic_order": "antiferromagnetic"}, "notes_on_the_results": {"notes": ["Within 1.5 eV of the Fermi level the density of states, per eV and atom and averaged over about 0.1 eV, is highest (0.96) at +1.25 eV. Within 1.5 eV of the Fermi level it is lowest (0.29) at +0.40 eV.", "The remaining notes are on the crystal's structure and ground state.", "The crystal's relaxation began in space group P4/mmm with 6 atoms in the primitive cell, and didn't keep that symmetry."]}, "run_times": {"this_property": ["Our DFT code, r²SCAN single point with density of states (12 atoms, 325 k-points, 1,728-point k-mesh for the density of states, spin-polarised): 2.3 min on 4 vCPUs (Intel Xeon)."]}}